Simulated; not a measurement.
{"formula": "Rb2MgU2Te6", "space_group": "C2/m", "property": "band gap", "method": {"name": "HSE06, without phonons or spin–orbit coupling", "program": "dft", "known_error": "We have no test on such magnets, and in our tests on four magnetic dioxides of actinides HSE06 missed the measured gap by 0.3 eV on average."}, "notes": ["Whether the gap is direct is judged in the zone of the magnetic cell, which is twice as large as the crystal's primitive cell and folds its bands.", "Spin–orbit coupling, which is left out, splits the 5f bands of uranium, and may change this gap markedly.", "HSE06 with spin–orbit coupling isn't set up here for magnets.", "The remaining notes are on the crystal's structure and ground state.", "A partly filled 5f shell has several states in r²SCAN, and a calculation can end in one that is up to 0.1 eV per atom above the lowest, with another gap and another ranking of the magnetic orders.", "The ground state's moments on uranium are the spins alone, without the orbital moments that spin–orbit coupling brings. The real moments on uranium, and their order, may be quite different, or they may vanish.", "The ground state's band edges weren't searched for again with spin–orbit coupling, so its gap with that may be too wide. The ground state's two gaps alone don't show whether spin–orbit coupling has inverted the bands.", "r²SCAN+rVV10 can choose the wrong magnetic order, or give one to a crystal that really has none."], "caution": "Some of these results are doubtful; see the notes after them.", "values": {"band_gap_eV": 1.89, "gap_type": "indirect, but nearly direct", "least_direct_gap_eV": 1.91, "band_gap_with_spin_orbit_eV": null}, "structure": {"cell": {"a": 7.584, "b": 13.122, "c": 8.996, "beta": 106.39}, "sites": [["Rb", "4g", 0, 0.1678, 0], ["Mg", "2c", 0, 0, 0.5], ["U", "4h", 0, 0.3325, 0.5], ["Te", "4i", 0.2686, 0, 0.2998], ["Te", "8j", 0.2331, 0.1633, 0.6981]], "relaxed_in": "r²SCAN+rVV10", "starting_structure": "a calculated one from the Alexandria database"}, "ground_state": {"method": "r²SCAN+rVV10", "program": "dft", "energy_above_hull_meV_per_atom": 42, "band_gap_eV": 0.06, "band_gap_with_spin_orbit_eV": 0.09, "magnetic_order": "antiferromagnetic", "kind_of_order_is_decided_in_this_method": false}, "notes_on_the_results": {"notes": ["HSE06's state is the lower of two that were found with the d or f orbitals filled differently, by 2 meV per atom.", "The remaining notes are on the crystal's structure and ground state.", "The magnetic order is undecided, since the lowest states are too close to rank with confidence."]}, "run_times": {"this_property": ["HSE06 single point with band energies, 2 runs (22 atoms, 12 k-points, bands at 4 k-points, spin-polarised): 55 to 61 min each on 32 vCPUs (Intel Xeon).", "PBEsol+U single point, 2 runs (22 atoms, 4 k-points, spin-polarised): 64 to 86 s each on 4 vCPUs (Intel Xeon).", "PBEsol+U search for the lowest filling of the orbitals (22 atoms, 4 k-points, spin-polarised, light settings): 2.1 min on 4 vCPUs (Intel Xeon).", "Together these used 62 vCPU-hours."]}}